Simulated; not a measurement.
{"material": "amorphous Al₀.₈Si₀.₂O₀.₉₇N₀.₄₂ on 4H-SiC", "family": "amorphous insulators on GaN and silicon carbide", "design": {"channel": "4H-SiC", "host": "Al", "guest": "Si", "share": 0.2, "nitrogen": 0.3}, "what": "one periodic stack of amorphous Al₀.₈Si₀.₂O₀.₉₇N₀.₄₂ and 4H-SiC(0001), with two interfaces", "formula": "Al40C120H24N24O56Si130", "method": "Quenched from the melt with the learned potential PET-MAD, and partly relaxed in r²SCAN with the channel's inner planes held. The barriers use this stack's line-up, HSE06 edges for the channel, and dielectric-dependent PBE0 edges for the vibrating glass. The channel is two mirrored halves, whose backs are capped with hydrogen and face each other across a gap.", "check_against_measurements": {"summary": "Barriers for holes were compared with 18 photoemission values from three groups, mostly of simple oxides on GaN. A change of insulator within one group's values was 0.63 eV off, against 1.03 eV for predicting no change, but among the metal oxides alone it was hardly better than predicting no change. Barriers for electrons failed the same check (1.6 eV off, no better than no change), and oxynitrides, the interface's own dipole and the other properties are unchecked.", "properties": {"barrier for holes": {"bar": "missed, with an error in a change of 0.63 eV, where 0.5 was allowed and predicting no change gives 1.03", "least_change_taken_as_resolved": "0.65 eV"}}, "failed": {"barrier for electrons": "an error in a change of 1.63 eV, against a bar of 0.50 and 1.60 for predicting no change"}}, "known_limit": "Against 12 measured cases on GaN and SiC, ten of this method's conduction edges were within about 0.8 eV, as often high as low. MgO's was about 3 eV too low, and that of an oxide of Al and Ti 1.5 eV too high. So a change in the barrier for electrons between insulators was no better than predicting none.", "caveats": ["By our own rule, a cell is partly crystallised if its cations' strongest Bragg peak is over half a perfect crystal's. Glassy ones have 0.15 to 0.4 of it, and some lie between.", "The hybrid's gaps of these glasses can miss those of real films by about 2 eV either way. Silica's is 9.9 eV against a measured 8.9 (Afanas'ev and Stesmans, 2000), and MgO's barriers on GaN are 2.3 eV for holes and 0.1 for electrons, against a measured 1.2 and 2.8 (Supardan and colleagues, 2019)."], "against_photoemission": "This very pair wasn't compared. In the check's Al₂O₃ on 4H-SiC, the insulator's conduction edge over the channel's valence edge is 0.82 eV below one group's measured value, and the barrier for holes is 0.71 eV above one group's measured value. Nitrogen moves the valence edge, and this design may miss by another amount.", "quench_ps": 13.8, "partly_crystallised": false, "strongest_bragg_peak_of_the_cations": 0.191, "barriers_ev": {"electrons": 1.573, "holes": 1.193}, "r2scan_gap_at_one_k_point_ev": 1.524, "largest_force_left_ev_angstrom": 0.095, "structure_from_learned_potential": {"lattice_angstrom": [[9.228, 5.328, 0.0], [-9.228, 5.328, 0.0], [0.0, 0.0, 44.779]], "sites_fractional": [["Si", 0.9986, 0.5076, 0.6108], ["Si", 0.1639, 0.836, 0.6157], ["Si", 0.9995, 0.0011, 0.6112], ["Si", 0.1681, 0.3466, 0.6144], ["Si", 0.3386, 0.6732, 0.6125], ["Si", 0.3295, 0.1667, 0.6134], ["Si", 0.4966, 0.5024, 0.6116], ["Si", 0.6651, 0.8351, 0.6116], ["Si", 0.4954, 0.9973, 0.6137], ["Si", 0.6625, 0.3364, 0.6126], ["Si", 0.8303, 0.6696, 0.611], ["Si", 0.831, 0.1671, 0.6048], ["C", 0.1692, 0.6716, 0.5992], ["C", 0.3312, 0.9999, 0.599], ["C", 0.1644, 0.1735, 0.5997], ["C", 0.332, 0.5046, 0.5976], ["C", 0.5001, 0.8369, 0.5976], ["C", 0.497, 0.3338, 0.5981], ["C", 0.6652, 0.6684, 0.5972], ["C", 0.8343, 0.0021, 0.5971], ["C", 0.6633, 0.1675, 0.5992], ["C", 0.8303, 0.5021, 0.5979], ["C", 0.9989, 0.8347, 0.5977], ["C", 0.9982, 0.3372, 0.599], ["Si", 0.168, 0.6688, 0.5564], ["Si", 0.3323, 0.9991, 0.5567], ["Si", 0.167, 0.1685, 0.5566], ["Si", 0.3332, 0.5007, 0.5558], ["Si", 0.499, 0.8332, 0.5557], ["Si", 0.4993, 0.3333, 0.5561], ["Si", 0.6662, 0.6666, 0.5556], ["Si", 0.8336, 0.9997, 0.5547], ["Si", 0.6649, 0.1664, 0.5555], ["Si", 0.8323, 0.5008, 0.5556], ["Si", 0.0005, 0.8336, 0.5559], ["Si", 0.0008, 0.3343, 0.5553], ["C", 0.1667, 0.5, 0.5418], ["C", 0.3333, 0.8333, 0.5418], ["C", 0.1667, 1.0, 0.5418], ["C", 0.3333, 0.3333, 0.5418], ["C", 0.5, 0.6667, 0.5418], ["C", 0.5, 0.1667, 0.5418], ["C", 0.6667, 0.5, 0.5418], ["C", 0.8333, 0.8333, 0.5418], ["C", 0.6667, 1.0, 0.5418], ["C", 0.8333, 0.3333, 0.5418], ["C", 0.0, 0.6667, 0.5418], ["C", 0.0, 0.1667, 0.5418], ["Si", 0.1667, 0.5, 0.4995], ["Si", 0.3333, 0.8333, 0.4995], ["Si", 0.1667, 1.0, 0.4995], ["Si", 0.3333, 0.3333, 0.4995], ["Si", 0.5, 0.6667, 0.4995], ["Si", 0.5, 0.1667, 0.4995], ["Si", 0.6667, 0.5, 0.4995], ["Si", 0.8333, 0.8333, 0.4995], ["Si", 0.6667, 1.0, 0.4995], ["Si", 0.8333, 0.3333, 0.4995], ["Si", 0.0, 0.6667, 0.4995], ["Si", 0.0, 0.1667, 0.4995], ["C", 0.1667, 0.6667, 0.4854], ["C", 0.3333, 0.0, 0.4854], ["C", 0.1667, 0.1667, 0.4854], ["C", 0.3333, 0.5, 0.4854], ["C", 0.5, 0.8333, 0.4854], ["C", 0.5, 0.3333, 0.4854], ["C", 0.6667, 0.6667, 0.4854], ["C", 0.8333, 0.0, 0.4854], ["C", 0.6667, 0.1667, 0.4854], ["C", 0.8333, 0.5, 0.4854], ["C", 0.0, 0.8333, 0.4854], ["C", 0.0, 0.3333, 0.4854], ["Si", 0.1667, 0.6667, 0.4433], ["Si", 0.3333, 0.0, 0.4433], ["Si", 0.1667, 0.1667, 0.4433], ["Si", 0.3333, 0.5, 0.4433], ["Si", 0.5, 0.8333, 0.4433], ["Si", 0.5, 0.3333, 0.4433], ["Si", 0.6667, 0.6667, 0.4433], ["Si", 0.8333, 0.0, 0.4433], ["Si", 0.6667, 0.1667, 0.4433], ["Si", 0.8333, 0.5, 0.4433], ["Si", 0.0, 0.8333, 0.4433], ["Si", 0.0, 0.3333, 0.4433], ["C", 1.0, 0.5, 0.4294], ["C", 0.1667, 0.8333, 0.4294], ["C", 0.0, 0.0, 0.4294], ["C", 0.1667, 0.3333, 0.4294], ["C", 0.3333, 0.6667, 0.4294], ["C", 0.3333, 0.1667, 0.4294], ["C", 0.5, 0.5, 0.4294], ["C", 0.6667, 0.8333, 0.4294], ["C", 0.5, 1.0, 0.4294], ["C", 0.6667, 0.3333, 0.4294], ["C", 0.8333, 0.6667, 0.4294], ["C", 0.8333, 0.1667, 0.4294], ["Si", 1.0, 0.5, 0.3871], ["Si", 0.1667, 0.8333, 0.3871], ["Si", 0.0, 0.0, 0.3871], ["Si", 0.1667, 0.3333, 0.3871], ["Si", 0.3333, 0.6667, 0.3871], ["Si", 0.3333, 0.1667, 0.3871], ["Si", 0.5, 0.5, 0.3871], ["Si", 0.6667, 0.8333, 0.3871], ["Si", 0.5, 1.0, 0.3871], ["Si", 0.6667, 0.3333, 0.3871], ["Si", 0.8333, 0.6667, 0.3871], ["Si", 0.8333, 0.1667, 0.3871], ["C", 0.1667, 0.6667, 0.373], ["C", 0.3333, 0.0, 0.373], ["C", 0.1667, 0.1667, 0.373], ["C", 0.3333, 0.5, 0.373], ["C", 0.5, 0.8333, 0.373], ["C", 0.5, 0.3333, 0.373], ["C", 0.6667, 0.6667, 0.373], ["C", 0.8333, 0.0, 0.373], ["C", 0.6667, 0.1667, 0.373], ["C", 0.8333, 0.5, 0.373], ["C", 0.0, 0.8333, 0.373], ["C", 0.0, 0.3333, 0.373], ["H", 0.1667, 0.6667, 0.3491], ["H", 0.3333, 0.0, 0.3491], ["H", 0.1667, 0.1667, 0.3491], ["H", 0.3333, 0.5, 0.3491], ["H", 0.5, 0.8333, 0.3491], ["H", 0.5, 0.3333, 0.3491], ["H", 0.6667, 0.6667, 0.3491], ["H", 0.8333, 0.0, 0.3491], ["H", 0.6667, 0.1667, 0.3491], ["H", 0.8333, 0.5, 0.3491], ["H", 0.0, 0.8333, 0.3491], ["H", 0.0, 0.3333, 0.3491], ["Si", 0.0052, 0.5122, 0.9998], ["Si", 0.1674, 0.8315, 0.9998], ["Si", 0.0076, 0.0037, 0.0005], ["Si", 0.1661, 0.3379, 0.9995], ["Si", 0.3402, 0.6706, 0.0006], ["Si", 0.339, 0.1689, 0.998], ["Si", 0.5017, 0.5016, 0.9995], ["Si", 0.6733, 0.8418, 0.9997], ["Si", 0.5056, 0.0028, 0.9986], ["Si", 0.6698, 0.335, 0.0005], ["Si", 0.8329, 0.6726, 0.9998], ["Si", 0.8387, 0.1757, 0.0026], ["C", 0.1719, 0.6704, 0.0147], ["C", 0.3368, 0.0003, 0.013], ["C", 0.1713, 0.1716, 0.0127], ["C", 0.3343, 0.5007, 0.0135], ["C", 0.5074, 0.8393, 0.0138], ["C", 0.5024, 0.3355, 0.0138], ["C", 0.6666, 0.6719, 0.0136], ["C", 0.8404, 0.0064, 0.0137], ["C", 0.6689, 0.1673, 0.0147], ["C", 0.8353, 0.5061, 0.0134], ["C", 0.0028, 0.8359, 0.0144], ["C", 0.0029, 0.3419, 0.0146], ["Si", 0.1674, 0.6674, 0.0564], ["Si", 0.3343, 0.9999, 0.0556], ["Si", 0.168, 0.1676, 0.0557], ["Si", 0.3332, 0.4997, 0.056], ["Si", 0.5015, 0.8347, 0.0562], ["Si", 0.5, 0.3334, 0.0559], ["Si", 0.6663, 0.6676, 0.0561], ["Si", 0.8344, 0.0006, 0.0565], ["Si", 0.6662, 0.1662, 0.0566], ["Si", 0.8337, 0.5013, 0.0559], ["Si", 0.0008, 0.8337, 0.0564], ["Si", 0.0006, 0.3353, 0.0566], ["C", 0.1667, 0.5, 0.0702], ["C", 0.3333, 0.8333, 0.0702], ["C", 0.1667, 1.0, 0.0702], ["C", 0.3333, 0.3333, 0.0702], ["C", 0.5, 0.6667, 0.0702], ["C", 0.5, 0.1667, 0.0702], ["C", 0.6667, 0.5, 0.0702], ["C", 0.8333, 0.8333, 0.0702], ["C", 0.6667, 1.0, 0.0702], ["C", 0.8333, 0.3333, 0.0702], ["C", 0.0, 0.6667, 0.0702], ["C", 0.0, 0.1667, 0.0702], ["Si", 0.1667, 0.5, 0.1125], ["Si", 0.3333, 0.8333, 0.1125], ["Si", 0.1667, 1.0, 0.1125], ["Si", 0.3333, 0.3333, 0.1125], ["Si", 0.5, 0.6667, 0.1125], ["Si", 0.5, 0.1667, 0.1125], ["Si", 0.6667, 0.5, 0.1125], ["Si", 0.8333, 0.8333, 0.1125], ["Si", 0.6667, 1.0, 0.1125], ["Si", 0.8333, 0.3333, 0.1125], ["Si", 0.0, 0.6667, 0.1125], ["Si", 0.0, 0.1667, 0.1125], ["C", 0.1667, 0.6667, 0.1265], ["C", 0.3333, 0.0, 0.1265], ["C", 0.1667, 0.1667, 0.1265], ["C", 0.3333, 0.5, 0.1265], ["C", 0.5, 0.8333, 0.1265], ["C", 0.5, 0.3333, 0.1265], ["C", 0.6667, 0.6667, 0.1265], ["C", 0.8333, 0.0, 0.1265], ["C", 0.6667, 0.1667, 0.1265], ["C", 0.8333, 0.5, 0.1265], ["C", 0.0, 0.8333, 0.1265], ["C", 0.0, 0.3333, 0.1265], ["Si", 0.1667, 0.6667, 0.1687], ["Si", 0.3333, 0.0, 0.1687], ["Si", 0.1667, 0.1667, 0.1687], ["Si", 0.3333, 0.5, 0.1687], ["Si", 0.5, 0.8333, 0.1687], ["Si", 0.5, 0.3333, 0.1687], ["Si", 0.6667, 0.6667, 0.1687], ["Si", 0.8333, 0.0, 0.1687], ["Si", 0.6667, 0.1667, 0.1687], ["Si", 0.8333, 0.5, 0.1687], ["Si", 0.0, 0.8333, 0.1687], ["Si", 0.0, 0.3333, 0.1687], ["C", 1.0, 0.5, 0.1826], ["C", 0.1667, 0.8333, 0.1826], ["C", 0.0, 0.0, 0.1826], ["C", 0.1667, 0.3333, 0.1826], ["C", 0.3333, 0.6667, 0.1826], ["C", 0.3333, 0.1667, 0.1826], ["C", 0.5, 0.5, 0.1826], ["C", 0.6667, 0.8333, 0.1826], ["C", 0.5, 1.0, 0.1826], ["C", 0.6667, 0.3333, 0.1826], ["C", 0.8333, 0.6667, 0.1826], ["C", 0.8333, 0.1667, 0.1826], ["Si", 1.0, 0.5, 0.2249], ["Si", 0.1667, 0.8333, 0.2249], ["Si", 0.0, 0.0, 0.2249], ["Si", 0.1667, 0.3333, 0.2249], ["Si", 0.3333, 0.6667, 0.2249], ["Si", 0.3333, 0.1667, 0.2249], ["Si", 0.5, 0.5, 0.2249], ["Si", 0.6667, 0.8333, 0.2249], ["Si", 0.5, 1.0, 0.2249], ["Si", 0.6667, 0.3333, 0.2249], ["Si", 0.8333, 0.6667, 0.2249], ["Si", 0.8333, 0.1667, 0.2249], ["C", 0.1667, 0.6667, 0.239], ["C", 0.3333, 0.0, 0.239], ["C", 0.1667, 0.1667, 0.239], ["C", 0.3333, 0.5, 0.239], ["C", 0.5, 0.8333, 0.239], ["C", 0.5, 0.3333, 0.239], ["C", 0.6667, 0.6667, 0.239], ["C", 0.8333, 0.0, 0.239], ["C", 0.6667, 0.1667, 0.239], ["C", 0.8333, 0.5, 0.239], ["C", 0.0, 0.8333, 0.239], ["C", 0.0, 0.3333, 0.239], ["H", 0.1667, 0.6667, 0.2629], ["H", 0.3333, 0.0, 0.2629], ["H", 0.1667, 0.1667, 0.2629], ["H", 0.3333, 0.5, 0.2629], ["H", 0.5, 0.8333, 0.2629], ["H", 0.5, 0.3333, 0.2629], ["H", 0.6667, 0.6667, 0.2629], ["H", 0.8333, 0.0, 0.2629], ["H", 0.6667, 0.1667, 0.2629], ["H", 0.8333, 0.5, 0.2629], ["H", 0.0, 0.8333, 0.2629], ["H", 0.0, 0.3333, 0.2629], ["O", 0.6812, 0.6722, 0.6947], ["Al", 0.5391, 0.9884, 0.8687], ["O", 0.9117, 0.3395, 0.7502], ["N", 0.8227, 0.4185, 0.809], ["Al", 0.94, 0.6109, 0.7942], ["N", 0.8028, 0.7837, 0.7458], ["O", 0.9725, 0.0541, 0.8397], ["O", 0.5205, 0.4051, 0.811], ["O", 0.9897, 0.9823, 0.6481], ["O", 0.133, 0.923, 0.7553], ["O", 0.4978, 0.5918, 0.8435], ["Al", 0.7696, 0.2822, 0.8412], ["O", 0.1626, 0.9652, 0.9087], ["Al", 0.7027, 0.0343, 0.9432], ["Al", 0.8318, 0.6198, 0.7304], ["O", 0.7888, 0.0715, 0.9089], ["Al", 0.7615, 0.3305, 0.7716], ["Al", 0.4739, 0.2124, 0.6717], ["N", 0.3386, 0.9091, 0.8604], ["O", 0.2454, 0.2876, 0.8452], ["O", 0.859, 0.9331, 0.6996], ["Al", 0.1841, 0.7716, 0.7574], ["Al", 0.5399, 0.8605, 0.6691], ["Al", 0.0091, 0.6706, 0.6744], ["O", 0.8282, 0.6941, 0.9641], ["O", 0.219, 0.5928, 0.8516], ["Si", 0.0426, 0.4147, 0.6739], ["N", 0.5123, 0.8009, 0.8751], ["Si", 0.1352, 0.1208, 0.8297], ["O", 0.8665, 0.2819, 0.6722], ["O", 0.9858, 0.6191, 0.7518], ["O", 0.3697, 0.6833, 0.6509], ["O", 0.7941, 0.4855, 0.694], ["N", 0.3385, 0.1525, 0.9601], ["Al", 0.5137, 0.1816, 0.9448], ["Al", 0.3395, 0.819, 0.9456], ["N", 0.3137, 0.1491, 0.6508], ["O", 0.9717, 0.3464, 0.9151], ["N", 0.4859, 0.5063, 0.6492], ["Si", 0.3525, 0.5233, 0.6661], ["O", 0.364, 0.1985, 0.8808], ["Al", 0.8554, 0.1518, 0.7594], ["O", 0.7076, 0.8791, 0.9612], ["N", 0.6467, 0.3337, 0.6507], ["N", 0.6978, 0.8745, 0.8058], ["O", 0.978, 0.1031, 0.7438], ["Al", 0.237, 0.6255, 0.8139], ["O", 0.0707, 0.5618, 0.6954], ["O", 0.6634, 0.3116, 0.9652], ["O", 0.5543, 0.3313, 0.9185], ["Al", 0.1747, 0.9964, 0.9456], ["O", 0.3576, 0.6881, 0.9652], ["O", 0.1333, 0.3358, 0.9631], ["Al", 0.3784, 0.4381, 0.8222], ["Al", 0.71, 0.5008, 0.8315], ["N", 0.6921, 0.4386, 0.7511], ["Al", 0.1204, 0.2248, 0.7196], ["N", 0.6569, 0.0762, 0.8341], ["Si", 0.9333, 0.2084, 0.893], ["O", 0.5456, 0.1138, 0.8982], ["N", 0.5933, 0.1805, 0.7025], ["O", 0.079, 0.197, 0.8955], ["O", 0.8133, 0.6456, 0.8596], ["Al", 0.6325, 0.5118, 0.6731], ["N", 0.5123, 0.5875, 0.766], ["N", 0.1752, 0.3996, 0.6522], ["O", 0.3826, 0.4596, 0.901], ["Al", 0.3576, 0.5505, 0.7417], ["O", 0.363, 0.5447, 0.7014], ["O", 0.9296, 0.634, 0.9135], ["Si", 0.7065, 0.8111, 0.7169], ["Al", 0.0571, 0.4912, 0.7323], ["Al", 0.549, 0.7772, 0.8326], ["Al", 0.5501, 0.9896, 0.7985], ["Al", 0.2953, 0.7307, 0.8772], ["O", 0.5024, 0.9875, 0.6502], ["N", 0.5175, 0.0033, 0.9572], ["N", 0.5835, 0.8721, 0.7108], ["O", 0.2403, 0.4604, 0.8025], ["O", 0.2284, 0.619, 0.7485], ["N", 0.2233, 0.7115, 0.9146], ["Si", 0.0686, 0.6625, 0.9344], ["Al", 0.2568, 0.2904, 0.8851], ["O", 0.5019, 0.5045, 0.9636], ["O", 0.1794, 0.0005, 0.8396], ["N", 0.0123, 0.5138, 0.9609], ["N", 0.6622, 0.1073, 0.7646], ["O", 0.1415, 0.079, 0.7041], ["Si", 0.8286, 0.684, 0.8943], ["Al", 0.7022, 0.7346, 0.7816], ["O", 0.8712, 0.842, 0.9075], ["O", 0.3906, 0.0238, 0.7976], ["O", 0.998, 0.518, 0.6472], ["O", 0.8493, 0.1923, 0.9644], ["Al", 0.8479, 0.8459, 0.9451], ["N", 0.1416, 0.7264, 0.8004], ["Al", 0.2608, 0.8968, 0.8229], ["O", 0.8229, 0.6695, 0.6488], ["Al", 0.2536, 0.0032, 0.8765], ["O", 0.2235, 0.3541, 0.7484], ["O", 0.1863, 0.1687, 0.7955], ["O", 0.4978, 0.3615, 0.6959], ["Al", 0.3171, 0.0556, 0.7641], ["O", 0.6466, 0.6098, 0.9044], ["O", 0.8982, 0.2523, 0.8609], ["Al", 0.8217, 0.8322, 0.6661], ["Al", 0.5176, 0.4687, 0.9276], ["Si", 0.9995, 0.3549, 0.9499], ["O", 0.0725, 0.3491, 0.7057], ["Si", 0.7391, 0.3158, 0.6808], ["Al", 0.535, 0.4301, 0.772], ["O", 0.0112, 0.991, 0.9626], ["N", 0.6794, 0.851, 0.6484], ["O", 0.4197, 0.2391, 0.7542], ["O", 0.3658, 0.9346, 0.7427], ["Al", 0.1296, 0.2894, 0.7832], ["Al", 0.1523, 0.005, 0.668], ["Al", 0.9929, 0.9278, 0.7291], ["Si", 0.5425, 0.2587, 0.8854], ["N", 0.1421, 0.8327, 0.6535], ["Al", 0.5515, 0.0119, 0.7293], ["O", 0.7928, 0.647, 0.8006], ["Al", 0.8249, 0.0537, 0.8229], ["Al", 0.5124, 0.6314, 0.8827], ["N", 0.656, 0.3472, 0.8589], ["Al", 0.5568, 0.3034, 0.7264], ["O", 0.9394, 0.1968, 0.7952], ["O", 0.9716, 0.7612, 0.7046], ["O", 0.4167, 0.791, 0.8099], ["N", 0.1634, 0.8206, 0.9606]]}, "structure_after_r2scan": {"lattice_angstrom": [[9.228, 5.328, 0.0], [-9.228, 5.328, 0.0], [0.0, 0.0, 44.779]], "sites_fractional": [["Si", 0.9971, 0.5029, 0.611], ["Si", 0.162, 0.8302, 0.6157], ["Si", 0.9979, 0.9965, 0.6112], ["Si", 0.1666, 0.341, 0.6138], ["Si", 0.3368, 0.6674, 0.6126], ["Si", 0.3275, 0.1612, 0.6135], ["Si", 0.4949, 0.497, 0.6116], ["Si", 0.6639, 0.8313, 0.6113], ["Si", 0.494, 0.9917, 0.6135], ["Si", 0.6601, 0.3309, 0.6126], ["Si", 0.8286, 0.6643, 0.6108], ["Si", 0.8302, 0.1642, 0.6055], ["C", 0.1678, 0.6669, 0.5993], ["C", 0.3301, 0.9956, 0.5989], ["C", 0.1631, 0.1689, 0.5995], ["C", 0.3309, 0.5004, 0.5974], ["C", 0.498, 0.8318, 0.5974], ["C", 0.4954, 0.3295, 0.598], ["C", 0.6636, 0.6641, 0.5971], ["C", 0.8334, 0.9995, 0.5971], ["C", 0.6621, 0.1631, 0.5991], ["C", 0.8289, 0.4973, 0.5979], ["C", 0.9977, 0.8306, 0.5976], ["C", 0.997, 0.3336, 0.5986], ["Si", 0.1678, 0.6681, 0.5565], ["Si", 0.3322, 0.9982, 0.5568], ["Si", 0.1667, 0.1676, 0.5566], ["Si", 0.3332, 0.5001, 0.5558], ["Si", 0.4986, 0.8322, 0.5558], ["Si", 0.4991, 0.3326, 0.5562], ["Si", 0.6658, 0.6658, 0.5556], ["Si", 0.8337, 0.9996, 0.5548], ["Si", 0.6649, 0.1657, 0.5555], ["Si", 0.832, 0.4999, 0.5558], ["Si", 0.0003, 0.8328, 0.5559], ["Si", 0.0004, 0.3336, 0.5553], ["C", 0.1667, 0.5, 0.5418], ["C", 0.3333, 0.8333, 0.5418], ["C", 0.1667, 1.0, 0.5418], ["C", 0.3333, 0.3333, 0.5418], ["C", 0.5, 0.6667, 0.5418], ["C", 0.5, 0.1667, 0.5418], ["C", 0.6667, 0.5, 0.5418], ["C", 0.8333, 0.8333, 0.5418], ["C", 0.6667, 1.0, 0.5418], ["C", 0.8333, 0.3333, 0.5418], ["C", 0.0, 0.6667, 0.5418], ["C", 0.0, 0.1667, 0.5418], ["Si", 0.1667, 0.5, 0.4995], ["Si", 0.3333, 0.8333, 0.4995], ["Si", 0.1667, 1.0, 0.4995], ["Si", 0.3333, 0.3333, 0.4995], ["Si", 0.5, 0.6667, 0.4995], ["Si", 0.5, 0.1667, 0.4995], ["Si", 0.6667, 0.5, 0.4995], ["Si", 0.8333, 0.8333, 0.4995], ["Si", 0.6667, 1.0, 0.4995], ["Si", 0.8333, 0.3333, 0.4995], ["Si", 0.0, 0.6667, 0.4995], ["Si", 0.0, 0.1667, 0.4995], ["C", 0.1667, 0.6667, 0.4854], ["C", 0.3333, 0.0, 0.4854], ["C", 0.1667, 0.1667, 0.4854], ["C", 0.3333, 0.5, 0.4854], ["C", 0.5, 0.8333, 0.4854], ["C", 0.5, 0.3333, 0.4854], ["C", 0.6667, 0.6667, 0.4854], ["C", 0.8333, 0.0, 0.4854], ["C", 0.6667, 0.1667, 0.4854], ["C", 0.8333, 0.5, 0.4854], ["C", 0.0, 0.8333, 0.4854], ["C", 0.0, 0.3333, 0.4854], ["Si", 0.1667, 0.6667, 0.4433], ["Si", 0.3333, 0.0, 0.4433], ["Si", 0.1667, 0.1667, 0.4433], ["Si", 0.3333, 0.5, 0.4433], ["Si", 0.5, 0.8333, 0.4433], ["Si", 0.5, 0.3333, 0.4433], ["Si", 0.6667, 0.6667, 0.4433], ["Si", 0.8333, 0.0, 0.4433], ["Si", 0.6667, 0.1667, 0.4433], ["Si", 0.8333, 0.5, 0.4433], ["Si", 0.0, 0.8333, 0.4433], ["Si", 0.0, 0.3333, 0.4433], ["C", 1.0, 0.5, 0.4294], ["C", 0.1667, 0.8333, 0.4294], ["C", 0.0, 0.0, 0.4294], ["C", 0.1667, 0.3333, 0.4294], ["C", 0.3333, 0.6667, 0.4294], ["C", 0.3333, 0.1667, 0.4294], ["C", 0.5, 0.5, 0.4294], ["C", 0.6667, 0.8333, 0.4294], ["C", 0.5, 1.0, 0.4294], ["C", 0.6667, 0.3333, 0.4294], ["C", 0.8333, 0.6667, 0.4294], ["C", 0.8333, 0.1667, 0.4294], ["Si", 1.0, 0.5, 0.3871], ["Si", 0.1667, 0.8333, 0.3871], ["Si", 0.0, 0.0, 0.3871], ["Si", 0.1667, 0.3333, 0.3871], ["Si", 0.3333, 0.6667, 0.3871], ["Si", 0.3333, 0.1667, 0.3871], ["Si", 0.5, 0.5, 0.3871], ["Si", 0.6667, 0.8333, 0.3871], ["Si", 0.5, 1.0, 0.3871], ["Si", 0.6667, 0.3333, 0.3871], ["Si", 0.8333, 0.6667, 0.3871], ["Si", 0.8333, 0.1667, 0.3871], ["C", 0.1667, 0.6667, 0.373], ["C", 0.3333, 0.0, 0.373], ["C", 0.1667, 0.1667, 0.373], ["C", 0.3333, 0.5, 0.373], ["C", 0.5, 0.8333, 0.373], ["C", 0.5, 0.3333, 0.373], ["C", 0.6667, 0.6667, 0.373], ["C", 0.8333, 0.0, 0.373], ["C", 0.6667, 0.1667, 0.373], ["C", 0.8333, 0.5, 0.373], ["C", 0.0, 0.8333, 0.373], ["C", 0.0, 0.3333, 0.373], ["H", 0.1667, 0.6667, 0.3491], ["H", 0.3333, 0.0, 0.3491], ["H", 0.1667, 0.1667, 0.3491], ["H", 0.3333, 0.5, 0.3491], ["H", 0.5, 0.8333, 0.3491], ["H", 0.5, 0.3333, 0.3491], ["H", 0.6667, 0.6667, 0.3491], ["H", 0.8333, 0.0, 0.3491], ["H", 0.6667, 0.1667, 0.3491], ["H", 0.8333, 0.5, 0.3491], ["H", 0.0, 0.8333, 0.3491], ["H", 0.0, 0.3333, 0.3491], ["Si", 0.0036, 0.5079, 0.9999], ["Si", 0.166, 0.8277, 0.9998], ["Si", 0.0053, 0.0001, 0.0002], ["Si", 0.165, 0.3346, 0.9998], ["Si", 0.3392, 0.6676, 0.0007], ["Si", 0.3362, 0.1657, 0.9982], ["Si", 0.5005, 0.4979, 0.9991], ["Si", 0.6715, 0.8377, 0.9998], ["Si", 0.5042, 0.9995, 0.999], ["Si", 0.6683, 0.333, 0.001], ["Si", 0.832, 0.67, 0.9997], ["Si", 0.8374, 0.1727, 0.0028], ["C", 0.1707, 0.6672, 0.0147], ["C", 0.3352, 0.9977, 0.0132], ["C", 0.1692, 0.1686, 0.0128], ["C", 0.3339, 0.4982, 0.0134], ["C", 0.5062, 0.8364, 0.0141], ["C", 0.5007, 0.3329, 0.0141], ["C", 0.6652, 0.6685, 0.0135], ["C", 0.8388, 0.0034, 0.0136], ["C", 0.6681, 0.1653, 0.0149], ["C", 0.8346, 0.5037, 0.0134], ["C", 0.0019, 0.8335, 0.0144], ["C", 0.0017, 0.3386, 0.0148], ["Si", 0.1671, 0.6667, 0.0564], ["Si", 0.3339, 0.9993, 0.0556], ["Si", 0.1675, 0.167, 0.0557], ["Si", 0.3332, 0.4992, 0.0558], ["Si", 0.5014, 0.8342, 0.0562], ["Si", 0.4995, 0.333, 0.0559], ["Si", 0.6658, 0.6668, 0.0559], ["Si", 0.8343, 0.0002, 0.0563], ["Si", 0.666, 0.1657, 0.0566], ["Si", 0.8336, 0.501, 0.0559], ["Si", 0.0006, 0.8333, 0.0562], ["Si", 0.0004, 0.3349, 0.0566], ["C", 0.1667, 0.5, 0.0702], ["C", 0.3333, 0.8333, 0.0702], ["C", 0.1667, 1.0, 0.0702], ["C", 0.3333, 0.3333, 0.0702], ["C", 0.5, 0.6667, 0.0702], ["C", 0.5, 0.1667, 0.0702], ["C", 0.6667, 0.5, 0.0702], ["C", 0.8333, 0.8333, 0.0702], ["C", 0.6667, 1.0, 0.0702], ["C", 0.8333, 0.3333, 0.0702], ["C", 0.0, 0.6667, 0.0702], ["C", 0.0, 0.1667, 0.0702], ["Si", 0.1667, 0.5, 0.1125], ["Si", 0.3333, 0.8333, 0.1125], ["Si", 0.1667, 1.0, 0.1125], ["Si", 0.3333, 0.3333, 0.1125], ["Si", 0.5, 0.6667, 0.1125], ["Si", 0.5, 0.1667, 0.1125], ["Si", 0.6667, 0.5, 0.1125], ["Si", 0.8333, 0.8333, 0.1125], ["Si", 0.6667, 1.0, 0.1125], ["Si", 0.8333, 0.3333, 0.1125], ["Si", 0.0, 0.6667, 0.1125], ["Si", 0.0, 0.1667, 0.1125], ["C", 0.1667, 0.6667, 0.1265], ["C", 0.3333, 0.0, 0.1265], ["C", 0.1667, 0.1667, 0.1265], ["C", 0.3333, 0.5, 0.1265], ["C", 0.5, 0.8333, 0.1265], ["C", 0.5, 0.3333, 0.1265], ["C", 0.6667, 0.6667, 0.1265], ["C", 0.8333, 0.0, 0.1265], ["C", 0.6667, 0.1667, 0.1265], ["C", 0.8333, 0.5, 0.1265], ["C", 0.0, 0.8333, 0.1265], ["C", 0.0, 0.3333, 0.1265], ["Si", 0.1667, 0.6667, 0.1687], ["Si", 0.3333, 0.0, 0.1687], ["Si", 0.1667, 0.1667, 0.1687], ["Si", 0.3333, 0.5, 0.1687], ["Si", 0.5, 0.8333, 0.1687], ["Si", 0.5, 0.3333, 0.1687], ["Si", 0.6667, 0.6667, 0.1687], ["Si", 0.8333, 0.0, 0.1687], ["Si", 0.6667, 0.1667, 0.1687], ["Si", 0.8333, 0.5, 0.1687], ["Si", 0.0, 0.8333, 0.1687], ["Si", 0.0, 0.3333, 0.1687], ["C", 1.0, 0.5, 0.1826], ["C", 0.1667, 0.8333, 0.1826], ["C", 0.0, 0.0, 0.1826], ["C", 0.1667, 0.3333, 0.1826], ["C", 0.3333, 0.6667, 0.1826], ["C", 0.3333, 0.1667, 0.1826], ["C", 0.5, 0.5, 0.1826], ["C", 0.6667, 0.8333, 0.1826], ["C", 0.5, 1.0, 0.1826], ["C", 0.6667, 0.3333, 0.1826], ["C", 0.8333, 0.6667, 0.1826], ["C", 0.8333, 0.1667, 0.1826], ["Si", 1.0, 0.5, 0.2249], ["Si", 0.1667, 0.8333, 0.2249], ["Si", 0.0, 0.0, 0.2249], ["Si", 0.1667, 0.3333, 0.2249], ["Si", 0.3333, 0.6667, 0.2249], ["Si", 0.3333, 0.1667, 0.2249], ["Si", 0.5, 0.5, 0.2249], ["Si", 0.6667, 0.8333, 0.2249], ["Si", 0.5, 1.0, 0.2249], ["Si", 0.6667, 0.3333, 0.2249], ["Si", 0.8333, 0.6667, 0.2249], ["Si", 0.8333, 0.1667, 0.2249], ["C", 0.1667, 0.6667, 0.239], ["C", 0.3333, 0.0, 0.239], ["C", 0.1667, 0.1667, 0.239], ["C", 0.3333, 0.5, 0.239], ["C", 0.5, 0.8333, 0.239], ["C", 0.5, 0.3333, 0.239], ["C", 0.6667, 0.6667, 0.239], ["C", 0.8333, 0.0, 0.239], ["C", 0.6667, 0.1667, 0.239], ["C", 0.8333, 0.5, 0.239], ["C", 0.0, 0.8333, 0.239], ["C", 0.0, 0.3333, 0.239], ["H", 0.1667, 0.6667, 0.2629], ["H", 0.3333, 0.0, 0.2629], ["H", 0.1667, 0.1667, 0.2629], ["H", 0.3333, 0.5, 0.2629], ["H", 0.5, 0.8333, 0.2629], ["H", 0.5, 0.3333, 0.2629], ["H", 0.6667, 0.6667, 0.2629], ["H", 0.8333, 0.0, 0.2629], ["H", 0.6667, 0.1667, 0.2629], ["H", 0.8333, 0.5, 0.2629], ["H", 0.0, 0.8333, 0.2629], ["H", 0.0, 0.3333, 0.2629], ["O", 0.6714, 0.6537, 0.6932], ["Al", 0.5338, 0.9638, 0.8675], ["O", 0.904, 0.3116, 0.75], ["N", 0.8187, 0.3925, 0.8087], ["Al", 0.9337, 0.5836, 0.7942], ["N", 0.7932, 0.7548, 0.7452], ["O", 0.9647, 0.0308, 0.8401], ["O", 0.5131, 0.3762, 0.8113], ["O", 0.9865, 0.9739, 0.648], ["O", 0.1251, 0.8959, 0.7554], ["O", 0.49, 0.565, 0.8432], ["Al", 0.7677, 0.2584, 0.841], ["O", 0.1618, 0.9571, 0.9084], ["Al", 0.7003, 0.0289, 0.9435], ["Al", 0.8266, 0.5919, 0.7305], ["O", 0.7935, 0.0589, 0.9105], ["Al", 0.754, 0.3038, 0.7716], ["Al", 0.4674, 0.1935, 0.6715], ["N", 0.333, 0.8857, 0.8598], ["O", 0.2382, 0.2629, 0.8453], ["O", 0.8555, 0.9094, 0.6994], ["Al", 0.1775, 0.7442, 0.7576], ["Al", 0.5372, 0.8499, 0.6691], ["Al", 0.0148, 0.6591, 0.6749], ["O", 0.8275, 0.6909, 0.9641], ["O", 0.2124, 0.5706, 0.8523], ["Si", 0.0368, 0.3965, 0.6736], ["N", 0.5072, 0.7768, 0.8746], ["Si", 0.1271, 0.0967, 0.8299], ["O", 0.8597, 0.2675, 0.6697], ["O", 0.9789, 0.5909, 0.752], ["O", 0.3685, 0.6735, 0.651], ["O", 0.7867, 0.4653, 0.6946], ["N", 0.3343, 0.1474, 0.9603], ["Al", 0.5101, 0.1746, 0.9466], ["Al", 0.338, 0.8137, 0.9454], ["N", 0.3083, 0.1392, 0.6507], ["O", 0.9738, 0.3356, 0.9151], ["N", 0.4799, 0.4925, 0.6491], ["Si", 0.3477, 0.5104, 0.6662], ["O", 0.3647, 0.1789, 0.8796], ["Al", 0.8453, 0.1231, 0.7596], ["O", 0.7047, 0.8735, 0.9614], ["N", 0.6403, 0.3228, 0.6508], ["N", 0.6932, 0.8442, 0.8056], ["O", 0.9661, 0.0737, 0.7438], ["Al", 0.231, 0.6014, 0.8145], ["O", 0.0657, 0.5398, 0.6958], ["O", 0.6592, 0.3098, 0.9657], ["O", 0.5505, 0.3095, 0.9178], ["Al", 0.172, 0.99, 0.9452], ["O", 0.3585, 0.686, 0.9653], ["O", 0.1318, 0.3293, 0.9634], ["Al", 0.3717, 0.4114, 0.8217], ["Al", 0.706, 0.4759, 0.8316], ["N", 0.6849, 0.4117, 0.7512], ["Al", 0.1069, 0.1977, 0.7199], ["N", 0.6531, 0.0517, 0.8334], ["Si", 0.9342, 0.1947, 0.8936], ["O", 0.5446, 0.0894, 0.8965], ["N", 0.588, 0.16, 0.7017], ["O", 0.0786, 0.1812, 0.8964], ["O", 0.8075, 0.6249, 0.8596], ["Al", 0.6227, 0.491, 0.6732], ["N", 0.5024, 0.5565, 0.7665], ["N", 0.1716, 0.3912, 0.6515], ["O", 0.3796, 0.4374, 0.9009], ["Al", 0.349, 0.5229, 0.7421], ["O", 0.3543, 0.5243, 0.7016], ["O", 0.9272, 0.6204, 0.9136], ["Si", 0.7013, 0.788, 0.7164], ["Al", 0.0494, 0.4649, 0.7327], ["Al", 0.5433, 0.7504, 0.832], ["Al", 0.5406, 0.9663, 0.7985], ["Al", 0.2918, 0.7097, 0.8775], ["O", 0.4984, 0.9777, 0.65], ["N", 0.5159, 0.9997, 0.9578], ["N", 0.5811, 0.8533, 0.7106], ["O", 0.2315, 0.4353, 0.8031], ["O", 0.2213, 0.5927, 0.7486], ["N", 0.222, 0.7027, 0.9148], ["Si", 0.0676, 0.6537, 0.9345], ["Al", 0.2547, 0.2678, 0.885], ["O", 0.5004, 0.494, 0.9632], ["O", 0.1726, 0.9773, 0.8397], ["N", 0.0109, 0.5063, 0.961], ["N", 0.6532, 0.0823, 0.7645], ["O", 0.136, 0.0573, 0.7046], ["Si", 0.8237, 0.6667, 0.8942], ["Al", 0.6942, 0.7045, 0.7813], ["O", 0.8655, 0.8255, 0.9069], ["O", 0.3808, 0.9969, 0.7973], ["O", 0.9956, 0.5098, 0.6475], ["O", 0.8467, 0.1893, 0.9646], ["Al", 0.8442, 0.8396, 0.9443], ["N", 0.1347, 0.7004, 0.8005], ["Al", 0.2506, 0.8713, 0.8228], ["O", 0.819, 0.6599, 0.6482], ["Al", 0.2523, 0.9831, 0.8763], ["O", 0.2091, 0.3284, 0.7484], ["O", 0.1769, 0.1451, 0.7957], ["O", 0.4905, 0.3407, 0.6962], ["Al", 0.3091, 0.0283, 0.7635], ["O", 0.6429, 0.5898, 0.9045], ["O", 0.8958, 0.2345, 0.8618], ["Al", 0.8147, 0.8173, 0.6652], ["Al", 0.5145, 0.4484, 0.9277], ["Si", 0.9988, 0.348, 0.9499], ["O", 0.0595, 0.3201, 0.7045], ["Si", 0.7323, 0.2989, 0.6804], ["Al", 0.5274, 0.4011, 0.7723], ["O", 0.0084, 0.9847, 0.9622], ["N", 0.6776, 0.8448, 0.648], ["O", 0.4122, 0.2118, 0.7539], ["O", 0.3581, 0.9086, 0.742], ["Al", 0.1196, 0.2658, 0.7837], ["Al", 0.1478, 0.9935, 0.6678], ["Al", 0.986, 0.9002, 0.7291], ["Si", 0.5416, 0.2349, 0.8848], ["N", 0.1399, 0.8233, 0.6537], ["Al", 0.5449, 0.9887, 0.7292], ["O", 0.7861, 0.6187, 0.8004], ["Al", 0.8159, 0.0227, 0.8223], ["Al", 0.5077, 0.6078, 0.8822], ["N", 0.6573, 0.3261, 0.8589], ["Al", 0.5495, 0.2797, 0.7262], ["O", 0.9296, 0.1692, 0.7951], ["O", 0.9688, 0.7371, 0.7055], ["O", 0.4117, 0.7663, 0.8096], ["N", 0.1625, 0.815, 0.9605]]}, "definitions": "The barrier for holes is the channel's valence edge less the insulator's, and that for electrons is the insulator's conduction edge less the channel's. By our own rule, the glass's valence edge passes over one filled level for every 20 anions, which in oxides usually puts it 0.2 to 0.7 eV under the highest, and with nitrogen can put it further. Its conduction edge passes over up to as many empty levels that are spread over fewer than ten atoms.", "run_times": ["r²SCAN and HSE06 on the channel's crystal (8 atoms): 8 s on 16 vCPUs (Intel Xeon).", "melt, quench and vibrations of the glass with PET-MAD, 6 runs (127 atoms): 1,505 to 2,962 s each on 4 vCPUs (AMD EPYC, Intel Xeon).", "r²SCAN relaxation of the glass in the DFT code, 6 runs (127 atoms): 155 to 329 s each on 16 vCPUs (Intel Xeon).", "levels of the glass in the DFT code, once with HSE06 and twice with dielectric-dependent PBE0, 6 runs (127 atoms): 204 to 456 s each on 16 vCPUs (Intel Xeon).", "melt and quench of the insulator on the channel with PET-MAD, 10 runs (298 atoms): 850 to 2,720 s each on 16 vCPUs (AMD EPYC, Intel Xeon).", "r²SCAN relaxation of the stack in the DFT code, 10 runs (394 atoms): 168 to 288 s each on 16 vCPUs (Intel Xeon)."]}